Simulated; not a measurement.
{"formula": "Hf2MnB2", "space_group": "P4/mbm", "property": "optical response and colour of a metal", "method": {"name": "r²SCAN", "program": "dft", "known_error": "In our tests on 21 metals, its reflectance near 633 nm missed the measured one by 4 percentage points in the median, but by 19 to 28 in copper, TiN and AuAl₂, and in an earlier test by 38 in VN."}, "notes": ["The spectrum is that of independent particles, without local fields or spin–orbit coupling. The free electrons' damping isn't calculated, but taken as 0.1 eV. The transitions between bands are smeared by 0.1 eV, and their lifetimes, which would smooth peaks and dips, are left out.", "A reflectance is a flat surface's at normal incidence, and the colour is that of its mirror reflection in daylight. They and ε are means over polarisations. The film is free-standing and has that mean ε, and the sunlight is AM1.5G. The sphere is far smaller than the wavelength, and a value for a range is a mean over photon energy.", "The lowest plasmon is taken as the first energy at which ε₁ rises through zero with an ε₂ under 2, or under 5 if that zero is sharp. The strongest peak of energy loss can lie far higher. Over 8 eV ε₁ often grazes zero, so the plasmon can be many eV wide, and another zero could have counted. Its energy hasn't been tested against measurement."], "structure": {"cell": {"a": 6.071, "c": 3.336}, "sites": [["Hf", "4g", 0.1851, 0.6851, 0], ["Mn", "2b", 0, 0, 0.5], ["B", "4h", 0.3947, 0.8947, 0.5]], "relaxed_in": "r²SCAN", "starting_structure": "a calculated one, made by putting other elements into a structure from the Materials Project or the Crystallography Open Database and relaxing it with the learned potential PET-OMat"}, "values": {"unscreened_plasma_energy_of_free_electrons_eV": 3.32, "least_unscreened_plasma_energy_over_polarisations_eV": 2.44, "polarisation_of_plasmon_and_onset": "along c", "lowest_plasmon_eV": 20.57, "interband_onset_eV": null, "reflectance_percent": {"450 nm": 55, "550 nm": 50, "633 nm": 47, "650 nm": 47}, "permittivity_at_633_nm": {"ε1": 13, "ε2": 19}, "interband_ε2": {"0.5 eV": 39, "0.75 eV": 35, "1 eV": 28, "1.25 eV": 18, "1.5 eV": 16, "2 eV": 19, "3 eV": 16, "5 eV": 9.2}, "colour_CIELAB": {"L*": 76, "a*": -1, "b*": -4, "C*": 4}, "sunlight_absorbed_by_an_opaque_piece_percent": 48, "daylight_through_a_10_nm_film_percent": 19, "width_of_hyperbolic_range_eV": 0.0, "absorption_of_a_small_sphere_in_water_um2_per_um3": {"400 to 700 nm": 10, "700 to 1350 nm": 5.4}, "mean_interband_ε2_from_800_to_2500_nm": 27}, "ground_state": {"method": "r²SCAN", "program": "dft", "energy_above_hull_meV_per_atom": 63, "magnetic_order": "none"}, "notes_on_the_results": {"notes": ["The free electrons' plasma energy is 3.32 eV (2.4 across c and 4.6 along c). The plasmon is given for light polarised along c, where the crystal conducts best. That polarisation's ε₁ first rises through zero at 1.46 eV, but with an ε₂ of 17 that is too damped to count as a plasmon. The lowest zero that is sharp, or has little loss, is the plasmon at 20.57 eV.", "Up to 8 eV, the mean ε₂ of the transitions between bands has local peaks of 39 at 0.5 eV and 26 at 2.5 eV. For light polarised along c, the ε₂ of the transitions between bands is already over 1 at 0.3 eV, the lowest energy that is looked at, so no onset is given. A clear window, in which it stays under 1 just above the plasmon, is looked for only where the plasmon lies under 5 eV.", "At 633 nm, depending on the polarisation, it reflects 50% across c and 43% along c, a contrast of 7 points.", "The absorption of a small sphere of it in water has no strong, clear peak between 0.5 and 5 eV, but rises to 50 μm² per μm³ by 5 eV. The sphere's plasmon needs ε₁ near −3.5 and a small ε₂.", "From 3.73 eV to 6.10 eV, ε₁ is negative for one polarisation and positive for another, and that is the widest of several such stretches. But to count as hyperbolic it has to be larger in size than ε₂ in both, and no such range is 0.05 eV wide. Within that stretch it comes nearest at 4.07 eV, where ε is −2.0 + 14i across c and 1.5 + 10i along c."]}, "run_times": {"this_property": ["r²SCAN single point with independent-particle optics (10 atoms, 450 k-points, 225-point k-mesh for the optics, 144 bands, k·p interpolation between the k-points): 76 s on 4 vCPUs (AMD EPYC)."]}}